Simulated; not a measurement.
{"formula": "CsFe2S3", "space_group": "Cmcm", "property": "core-level shift in X-ray photoemission", "of": {"line": "S 2p", "reference": "2H-TaS₂, in space group 194"}, "method": {"name": "r²SCAN without spin–orbit coupling, with a core electron taken out of one atom in a supercell of 48 atoms, and the valence electrons relaxed (ΔSCF). Our own script subtracts the reference crystal's result", "program": "VASP 6.6.1, with our DFT code and pydefect 0.10.1 for a charged supercell's images", "known_error": "Our only tests on magnets were ten lines of Fe, Co, Ni, NiO, Co₃Sn₂S₂, CuBi₂O₄ and VN (to which r²SCAN gives moments), of which divalent Cu's lay 1.5 eV below the measured one, and the others from 0.7 below to 0.4 above, while in ionic oxides without moments most lines were about 1 eV too high."}, "notes": ["The spins were started in the crystal's antiferromagnetic order. The reference, 2H-TaS₂, is calculated with no moments allowed, so any shift includes what the moments themselves do.", "The hole leaves the supercell charged. The screening part includes a correction of +0.28 eV for its periodic images, with the electrons' permittivity of 4.3 to 8.6 that our DFT code gives in PBEsol+U.", "Counted from the valence band's top, as the known error's measurements of such crystals are too, a shift tells as much of that top as of the atom's charge. Counted from the Fermi level, as most spectra are, the line would lie higher by up to that top's real distance from the conduction band. The top is r²SCAN's, whose error differs between kinds of state, so a small shift between two crystals with unlike tops may be the functional's.", "The sites of S are numbered as the structure lists them, and a value without a site is the mean over its atoms.", "A positive shift is a higher binding energy than the reference's. The initial-state part is from the level's depth in the ground state, and the screening part is positive where the hole is screened less well than in the reference. Satellites, vibrations and surfaces are left out.", "The level's depth is from the crystal's own cell, and the screening part from two runs of the supercell with the same settings, with the hole and without. There the hole's atom is a species of its own, and the others may have softer PAW files.", "The reference was calculated at its measured structure.", "The remaining notes are on the crystal's structure and ground state.", "Without a U, the gap in r²SCAN+rVV10 of a compound with moments on an open d shell can be several times too narrow.", "r²SCAN+rVV10 can choose the wrong magnetic order, or give one to a crystal that really has none."], "values": {"binding_energy_from_the_valence_band_top_eV": 161.01, "binding_energy_shift_eV": 0.2, "initial_state_part_eV": -0.2, "screening_part_eV": 0.4, "binding_energy_from_the_valence_band_top_by_site_eV": {"S1": 161.72, "S2": 160.65}, "binding_energy_shift_by_site_eV": {"S1": 0.91, "S2": -0.16}, "initial_state_part_by_site_eV": {"S1": 0.47, "S2": -0.54}, "screening_part_by_site_eV": {"S1": 0.45, "S2": 0.38}, "counted_from": "the valence band's top", "reference_counted_from": "the Fermi level"}, "structure": {"cell": {"a": 9.443, "b": 11.457, "c": 5.501}, "sites": [["Cs", "4c", 0, 0.1656, 0.25], ["Fe", "8e", 0.3594, 0, 0], ["S", "4c", 0, 0.614, 0.25], ["S", "8g", 0.2325, 0.8918, 0.25]], "relaxed_in": "r²SCAN+rVV10", "starting_structure": "a measured one from the Crystallography Open Database"}, "ground_state": {"method": "r²SCAN+rVV10", "program": "our DFT code", "energy_above_hull_meV_per_atom": 0, "magnetic_order": "antiferromagnetic"}, "run_times": {"this_property": ["Our DFT code, PBEsol+U DFPT permittivity and Born charges with their ground state (24 atoms, 36 k-points, further k-points of its own for the field's response, spin-polarised): 1.9 min on 16 vCPUs (AMD EPYC).", "pydefect, image-charge correction: 2 s on 4 vCPUs (AMD EPYC).", "Its runs, timed or not, include those on its reference."]}}